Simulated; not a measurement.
{"formula": "W2FePt", "space_group": "P4/mmm", "property": "Bader charges", "method": {"name": "r²SCAN, with Bader's analysis of the density", "program": "our DFT code", "known_error": "In our tests on over 100 crystals, our DFT code's and VASP's mean charges of an element differed by 0.01 e in the median, and by about 0.3 e at most, in perchlorates, where our DFT code's match a calculation with all the electrons."}, "notes": ["A Bader charge is not an oxidation state: in a salt it's usually smaller, and in an alloy it also counts how the atoms share the space.", "Our own script averages the atoms' charges, and gives any maximum of the density on a bond between two like atoms of a non-metal or metalloid to those atoms.", "Electrons between the atoms, as in an electride, count as an atom's unless the density has a maximum there.", "The values leave out spin–orbit coupling.", "The remaining notes are on the crystal's structure and ground state.", "r²SCAN puts the magnetic metals Cr, Fe and Co too low in energy beside many of their compounds, so one that has been made can seem unstable, most of all where that element is among its competing phases.", "r²SCAN can give a metal moments that are too large, or that the real one lacks, and can choose the wrong order."], "caution": "The crystal's structure or ground state is in some doubt; see the notes after the results.", "values": {"mean_charges_e": {"W": 0.52, "Fe": 0.26, "Pt": -1.3}, "mean_basin_volumes_Å3": {"W": 14.5, "Fe": 10.9, "Pt": 18.4}}, "structure": {"cell": {"a": 3.775, "c": 4.087}, "sites": [["W", "2e", 0, 0.5, 0.5], ["Fe", "1a", 0, 0, 0], ["Pt", "1c", 0.5, 0.5, 0]], "relaxed_in": "r²SCAN", "starting_structure": "a calculated one from the Alexandria database"}, "ground_state": {"method": "r²SCAN", "program": "our DFT code", "energy_above_hull_meV_per_atom": 190, "magnetic_order": "antiferromagnetic"}, "notes_on_the_results": {"notes": ["The remaining notes are on the crystal's structure and ground state.", "Against the structure on which the magnetic orders were first compared, the lowest one's relaxation strains the crystal by up to 2.5%."]}, "run_times": {"this_property": ["Our DFT code, r²SCAN single point with Bader charges (8 atoms, 726 k-points, spin-polarised): 47 s on 4 vCPUs (AMD EPYC)."]}}